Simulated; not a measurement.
{"formula": "La2Pt2Zn3", "space_group": "C2/m", "property": "optical response and colour of a metal", "method": {"name": "r²SCAN", "program": "dft", "known_error": "In our tests on 21 metals, its reflectance near 633 nm missed the measured one by 4 percentage points in the median, but by 19 to 28 in copper, TiN and AuAl₂, and in an earlier test by 38 in VN."}, "notes": ["The spectrum is that of independent particles, without local fields or spin–orbit coupling. The free electrons' damping isn't calculated, but taken as 0.1 eV. The transitions between bands are smeared by 0.1 eV, and their lifetimes, which would smooth peaks and dips, are left out.", "A reflectance is a flat surface's at normal incidence, and the colour is that of its mirror reflection in daylight. They and ε are means over polarisations. The film is free-standing and has that mean ε, and the sunlight is AM1.5G. The sphere is far smaller than the wavelength, and a value for a range is a mean over photon energy.", "r²SCAN misplaces the f levels of La, so the transitions from or to them are unreliable.", "The lowest plasmon is taken as the first energy at which ε₁ rises through zero with an ε₂ under 2, or under 5 if that zero is sharp. The strongest peak of energy loss can lie far higher. Over 8 eV ε₁ often grazes zero, so the plasmon can be many eV wide, and another zero could have counted. Its energy hasn't been tested against measurement."], "values": {"unscreened_plasma_energy_of_free_electrons_eV": 3.82, "least_unscreened_plasma_energy_over_polarisations_eV": 2.74, "polarisation_of_plasmon_and_onset": "in the direction in which the crystal conducts best", "lowest_plasmon_eV": 12.5, "interband_onset_eV": null, "reflectance_percent": {"450 nm": 50, "550 nm": 55, "633 nm": 58, "650 nm": 58}, "permittivity_at_633_nm": {"ε1": -2.6, "ε2": 19}, "interband_ε2": {"0.5 eV": 48, "0.75 eV": 40, "1 eV": 37, "1.25 eV": 31, "1.5 eV": 23, "2 eV": 18, "3 eV": 9.7, "5 eV": 6.9}, "plasmonic_quality_−ε1/ε2_at_633_nm": 0.14, "colour_CIELAB": {"L*": 79, "a*": 0, "b*": 5, "C*": 5}, "sunlight_absorbed_by_an_opaque_piece_percent": 42, "daylight_through_a_10_nm_film_percent": 25, "width_of_hyperbolic_range_eV": 0.0, "absorption_of_a_small_sphere_in_water_um2_per_um3": {"400 to 700 nm": 19, "700 to 1350 nm": 5.3}, "mean_interband_ε2_from_800_to_2500_nm": 35}, "structure": {"cell": {"a": 10.38, "b": 4.213, "c": 7.319, "beta": 114.61}, "sites": [["La", "4i", 0.359, 0, 0.2406], ["Pt", "4i", 0.3614, 0, 0.8003], ["Zn", "2a", 0, 0, 0], ["Zn", "4i", 0.1393, 0, 0.434]], "relaxed_in": "r²SCAN", "starting_structure": "a calculated one from the Alexandria database"}, "ground_state": {"method": "r²SCAN", "program": "dft", "energy_above_hull_meV_per_atom": 45, "magnetic_order": "none"}, "notes_on_the_results": {"notes": ["The free electrons' plasma energy is 3.82 eV (4.3 along b, 4.2 at 21° from c and 2.7 at 45° from a). The plasmon is given for light polarised in the direction in which the crystal conducts best. With the transitions between bands, the lowest plasmon lies at 12.50 eV, where that polarisation's ε₁ rises through zero and ε₂, with the free electrons' part, is 0.99.", "For light polarised in the direction in which the crystal conducts best, the ε₂ of the transitions between bands is already over 1 at 0.3 eV, the lowest energy that is looked at, so no onset is given. A clear window, in which it stays under 1 just above the plasmon, is looked for only where the plasmon lies under 5 eV.", "At 633 nm, by axis, ε is −12 + 16i along b, −2.1 + 16i at 16° from c and 6.6 + 24i at 40° from a. Depending on the polarisation, the reflectance runs from 52 to 68%, a contrast of 16 points.", "The absorption of a small sphere of it in water has no strong, clear peak between 0.5 and 5 eV, but rises to 70 μm² per μm³ by 5 eV. The sphere's plasmon needs ε₁ near −3.5 and a small ε₂.", "From 0.42 eV to 4.32 eV, ε₁ is negative for one polarisation and positive for another. But to count as hyperbolic it has to be larger in size than ε₂ in both, and no such range is 0.05 eV wide. Within that stretch it comes nearest at 1.64 eV, where ε is −17 + 27i along b and 8.5 + 23i at 55° from a."]}, "run_times": {"this_property": ["r²SCAN single point with independent-particle optics (7 atoms, 400 k-points, 200-point k-mesh for the optics, 124 bands, k·p interpolation between the k-points): 1.9 min on 4 vCPUs (AMD EPYC)."]}}